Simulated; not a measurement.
{"step": "SiH3N(CH3)2* → N(CH3)2* + SiH3*", "covered_by": "Ru*, 16 in the cell, or 16.5 a nm²", "face": "CsCl-type RuSi(110)", "about": "Part of a network of reactions for the thermal atomic layer deposition of RuSi on itself. The slab was cut from the crystal at rev-vdW-DF2's lattice (a = 2.931 Å), and is 6.3 Å thick, with its lowest 50% of atoms held and Ru and Si outermost. In rev-vdW-DF2 it had the lowest surface energy of 8 endings of 5 low-index faces that aren't polar, each in its smallest cell, at chemical potentials midway between those of the film's equilibria with its two neighbouring solids. In rev-vdW-DF2's tests of this slab with Cl, CO and an adatom, a finer k-mesh than the energies' moved an energy of adsorption by up to 0.03 eV (1.5%), a wider cell (where the site was the same) by 0.02 eV (1.1%), and more held layers by 0.04 eV (2.2%), where the percentages are of those energies' mean size. The film is taken to be this form of the crystal, though it may grow in another, or be amorphous.", "method": "Plane-wave PAW DFT in our DFT code. rev-vdW-DF2 made the structures and vibrations, from starts that learned potentials proposed, and r²SCAN+rVV10, optB88-vdW and RPBE are single points on those structures. optB88-vdW is close kin to rev-vdW-DF2, so their agreement shows little. RPBE has no dispersion, so it binds large fragments too weakly, to the slab and to each other. A star marks what is adsorbed. Energies are electronic, with no zero-point energy unless they say so. PET-MAD ran with D3 dispersion. The slab is Ru32Si32, with its lowest 32 atoms held, in a cell of 0.97 nm² by 27.5 Å, with a dipole correction. Its k-mesh is 2×2 shifted for structures and 3×3 for energies, which are extrapolated from a Gaussian smearing of 0.2 eV. Each energy had a search for lower electronic states. rev-vdW-DF2's also tested for a magnet, and the other methods have spin only where it found one. But r²SCAN+rVV10, which favours magnets, was tried with spin on this layer in any case. In a bond or a structure the slab's atoms are marked (s) and the layer's (l), and z is from the slab's highest atom under the layer alone. Atoms count as bonded within 1.22 times the sum of their covalent radii plus 0.1 Å, and hollows of different stacking aren't told apart. Wavenumbers are with the slab held still, so by the reduced mass the stretch of a bond to one of its atoms is too low, by up to about half where that atom is much the lighter. The layer is held still too, so the stretch of a heavy atom's bond to one of its light atoms can be several times too low. The layer serves as the surface. Its atoms stay near their places in the lowest arrangement found in which all touch the slab, and none of the slab's moves by over about 1.8 Å. Each energy is taken against that layer alone. Whatever the equation names is added to the whole layer. Whether such a layer would form, or last at a process's temperature, isn't tested here. Each reactant and product is at its lowest found, in a cell of its own with the whole layer. But SiH3N(CH3)2* was sought by landing the free molecule, so a lower form may lie behind a barrier. A path may pass through such a form, and the values still count from the given one.", "the_layer_alone_in_rev-vdW-DF2": {"copies_by_their_bonds": {"Ru to 2 Ru and 2 Si": 8, "Ru to 2 Ru": 8}, "contacts_of_bonding_length_between_copies": {"Ru–Ru": 44}}, "search": "The learned potential PET-MAD began 36 scans and 80 guesses with the bonds half made, and refined the lowest. DFT tried 3 of its lowest paths, and a lower one may exist. Moves between sites are taken to be faster than the step.", "known_errors": ["Against 15 barriers of small molecules on Ru, Rh, Ir and NiAl, derived from measurements (three are those of functionals that match molecular beams, one of them RPBE), the mean absolute error was 0.41 eV (46% of the mean size) in rev-vdW-DF2, 0.50 (55%) in r²SCAN+rVV10, 0.35 (39%) in optB88-vdW and 0.16 (18%) in RPBE. On average rev-vdW-DF2 put the 7 from the gas 0.56 eV (77%) too low, the 5 splittings on the surface 0.29 eV (31%) too low and the 3 recombinations 0.28 eV (22%) too high. In rev-vdW-DF2, 29 differences between them of over 0.2 eV (0.87 on average) were 58% off, and 86% had the right sign. So rev-vdW-DF2 missed our pass mark (0.2 eV and 25%, with differences under 50% off and 85% right in sign). RPBE met it. Trends between faces are barely tested. No measured case had a halogen, a precursor or a large ligand, or was on Mo or a silicide.", "That check is of clean faces. Among spectators only two values were checked, water's binding among O on Ru and CO's barrier to burning among O on Rh (with 0.44 of a layer, against the measured 0.5), and the mean absolute error was 0.18 eV (20% of the mean size) in rev-vdW-DF2, 0.33 (37%) in r²SCAN+rVV10, 0.18 (21%) in optB88-vdW and 0.27 (30%) in RPBE. These are too few for a pass.", "A lower arrangement may exist. A fragment that is no step's reactant has seldom had such a start.", "It found one for 1 of the 2 that had none.", "In 14 random cases with no spin in the narrower cells, VASP's r²SCAN+rVV10 gave the saddles' heights over their two ends within 0.008 eV of this program's on average (1.0% of their mean size), and 0.04 eV at worst."], "outcome": "On the lowest proposed path DFT couldn't converge this step's saddle, so the barrier is only an estimate, which may be too high or too low. The top is no stationary point: DFT relaxed it with its reacting coordinates held where PET-MAD's path was highest, and with springs on any other bond within the adsorbate that was about to part. Its distances from the slab were held too, as a first relaxation slid away from that point or was otherwise unsound. ", "top_above_the_free_molecule_eV": {"clean": {"rev-vdW-DF2": -1.0, "r²SCAN+rVV10": -1.18, "optB88-vdW": -0.92, "RPBE": 0.23}}, "in_rev-vdW-DF2": {"apart": {"SiH3*": "Si to 2 Ru; H to 1 Ru"}, "at_the_top": {"bonds_to_the_slab_Å": {"H2–Ru(l)": [1.88], "H8–Ru(l)": [1.9]}, "own_bonds_Å": {"C1–H2": 1.17, "C1–N5": 1.43, "N5–C6": 1.43, "C6–H8": 1.17, "N5–Si10": 1.75, "Si10–H11": 1.49, "Si10–H12": 1.49, "Si10–H13": 1.5}, "bader_charge_e": 0.16, "bader_charges_e": {"C1": 0.34, "N5": -1.43, "C6": 0.35, "Si10": 2.76}, "work_function_eV": {"the_layer_alone": 5.37, "with_it": 4.29}, "wavenumbers_cm-1": "24 45 58 60 101 105 155 249 288 378 448 457 661 666 701 900 922 940 951 994 1063 1069 1193 1257 1281 1285 1396 1411 1464 1491 2135 2160 2170 2185 2215 2955 2961 3017 3025", "structure_Å": "C1 0.00 0.00 5.05; H2 0.73 -0.14 4.15; H3 0.60 0.64 5.72; H4 -0.91 0.54 4.75; N5 -0.30 -1.26 5.65; C6 -1.38 -2.00 5.09; H7 -2.23 -1.36 4.81; H8 -1.02 -2.62 4.16; H9 -1.73 -2.79 5.76; Si10 0.80 -2.01 6.78; H11 1.30 -0.93 7.67; H12 0.00 -3.02 7.53; H13 1.96 -2.68 6.12; Ru(l) 0.42 0.31 2.35; Ru(l) -1.56 -2.50 2.34"}}, "notes": ["SiH3N(CH3)2* has no energy on this layer, as no state was found in which both stay whole.", "Past the top further bonds part, to give N(CH3)2* + SiH* + 2 H*, so the path doesn't end at the equation's products.", "The two faces' tops are bound in unlike ways, so their difference includes a change of path."], "doubts": ["Some of these results are doubtful; see the notes after them."], "notes_on_the_results": {"doubts": ["SiH3* has a moment in r²SCAN+rVV10 that differs from rev-vdW-DF2's by over 2 μB, so that energy may include the slab's own magnetism.", "SiH3* had the program's warning on its electronic state: lower energy magnetic state, saddle point, unconfirmed state.", "The top had the program's warning on its electronic state: changed order.", "The layer alone has a moment in r²SCAN+rVV10 that differs from rev-vdW-DF2's by over 2 μB, so that energy may include the slab's own magnetism.", "The layer alone had the program's warning on its electronic state: lower energy magnetic state, saddle point, unconfirmed state."]}, "run_times": ["a search for a fragment's layers with the learned potential PET-MAD (84 atoms): 1,444 s on 16 vCPUs (AMD EPYC).", "anneals by molecular dynamics, and relaxations with a learned potential, and not DFT (80 atoms): 125 s on one shared H100.", "relaxations with a learned potential, and not DFT (80 atoms): 1 s on one shared H100.", "rev-vdW-DF2 relaxation of a slab in our DFT code, 5 runs (80 atoms): 92 to 271 s each on 16 vCPUs (AMD EPYC, Intel Xeon).", "rev-vdW-DF2 single point on a slab in our DFT code, with a search for lower electronic states, 4 runs (80 to 93 atoms): 50 to 754 s each on 16 vCPUs (AMD EPYC, Intel Xeon).", "a search for a fragment's poses with the learned potential PET-MAD (93 atoms): 1,064 s on 16 vCPUs (AMD EPYC).", "a search for a step's saddles with the learned potential PET-MAD (93 atoms): 2,746 s on 16 vCPUs (AMD EPYC).", "rev-vdW-DF2 search for a saddle and its ends in our DFT code, with the learned potential PET-MAD choosing the steps (93 atoms): 3,480 s on 16 vCPUs (AMD EPYC).", "r²SCAN+rVV10 single point on a slab in our DFT code, with a search for lower electronic states, 4 runs (80 to 93 atoms): 136 to 3,389 s each on 16 vCPUs (AMD EPYC, Intel Xeon).", "optB88-vdW single point on a slab in our DFT code, with a search for lower electronic states, 2 runs (80 to 93 atoms): 44 to 60 s each on 16 vCPUs (AMD EPYC).", "RPBE single point on a slab in our DFT code, with a search for lower electronic states, 2 runs (80 to 93 atoms): 41 to 68 s each on 16 vCPUs (AMD EPYC, Intel Xeon).", "rev-vdW-DF2 relaxation of a held top in our DFT code, with the learned potential PET-MAD choosing the steps (93 atoms): 493 s on 16 vCPUs (Intel Xeon).", "rev-vdW-DF2 force constants of an adsorbate by finite differences in our DFT code, 3 runs (93 atoms): 359 to 1,147 s each on 16 vCPUs (AMD EPYC, Intel Xeon)."]}